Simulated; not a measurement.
{"formula": "SrMgAu2", "space_group": "R-3m", "property": "Bader charges", "method": {"name": "r²SCAN, with Bader's analysis of the density", "program": "our DFT code", "known_error": "In our tests on over 100 crystals, our DFT code's and VASP's mean charges of an element differed by 0.01 e in the median, and by about 0.3 e at most, in perchlorates, where our DFT code's match a calculation with all the electrons."}, "notes": ["A Bader charge is not an oxidation state: in a salt it's usually smaller, and in an alloy it also counts how the atoms share the space.", "Our own script averages the atoms' charges, and gives any maximum of the density on a bond between two like atoms of a non-metal or metalloid to those atoms.", "Electrons between the atoms, as in an electride, count as an atom's unless the density has a maximum there.", "The values leave out spin–orbit coupling."], "caution": "The crystal's structure or ground state is in some doubt; see the notes after the results.", "values": {"mean_charges_e": {"Sr": 1.42, "Mg": 1.51, "Au": -1.47}, "mean_basin_volumes_Å3": {"Sr": 20.4, "Mg": 7.7, "Au": 35.5}}, "structure": {"cell": {"a": 4.666, "c": 15.771}, "sites": [["Sr", "3a", 0, 0, 0], ["Mg", "3b", 0, 0, 0.5], ["Au", "6c", 0, 0, 0.2058]], "relaxed_in": "r²SCAN", "starting_structure": "a calculated one from the Alexandria database"}, "ground_state": {"method": "r²SCAN", "program": "our DFT code", "energy_above_hull_meV_per_atom": 17, "magnetic_order": "none"}, "notes_on_the_results": {"notes": ["The remaining notes are on the crystal's structure and ground state.", "The crystal lies 17 meV per atom above another structure of this formula, one built by analogy with a form of SrAu₂Cd, in space group Pnma."]}, "run_times": {"this_property": ["Our DFT code, r²SCAN single point with Bader charges (4 atoms, 2,560 k-points): 19 s on 4 vCPUs (AMD EPYC)."]}}